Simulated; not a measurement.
{"formula": "K6Na2MnW6O24·12H2O", "space_group": "R-3m", "property": "phonon spectrum", "method": {"name": "harmonic phonons by finite displacements in r²SCAN+U", "program": "The DFT code for the forces and phonopy 4.13 for the interpolation, with our own scripts for the force constants and sums", "known_error": "In our tests of r²SCAN on magnetic insulators, mostly with a U, the highest optical frequency at Γ, without any longitudinal shift, was typically 1% from the measured one and at worst 35% (17 crystals), and the entropy, which lacks the spins' part, up to 22% too low (4)."}, "notes": ["The force constants are from frozen waves at 4 distinct wavevectors, on a superlattice that is at least 19 Å across.", "The LO–TO splitting is from Born charges and ε∞ found by perturbation theory with PBEsol+U, on the crystal as relaxed in PBEsol+U, with a U of 3.9 eV on Mn and 6.2 eV on W, so the longitudinal modes and the highest frequency are less sure than the rest.", "The optical frequencies at Γ are without the shift of the longitudinal modes.", "The sums over the modes are given whether or not the crystal survives to each temperature, and leave out anharmonicity, thermal expansion and the spins' part.", "An instability between the calculated wavevectors could be missed, as could a weak one to a uniform strain.", "The Debye temperature is that of a Debye spectrum with the same mean frequency, and can lie far from the usual one, which rests on the sound waves.", "The dispersion's lines are in the reciprocal axes of the conventional cell, and run from Γ up to the wave that doubles the primitive cell. A point with * is interpolated, which is least sure for the lowest branches, and can make a real mode imaginary. At ζ = 0 the longitudinal modes have their shift for that direction. Only the lowest and the highest modes are listed, and … stands for the rest.", "Wavevectors q are in the reciprocal axes of the conventional cell.", "The values leave out spin–orbit coupling.", "The remaining notes are on the crystal's structure and ground state.", "In our tests on oxides, the gap in r²SCAN with a U missed measured ones by 0.5 eV on average, and was about as often too wide as too narrow.", "r²SCAN+U can choose the wrong magnetic order, or give one to a crystal that really has none."], "caution": "The crystal's structure or ground state is in some doubt; see the notes after the results.", "structure": {"cell": {"a": 13.043, "c": 18.267}, "sites": [["K", "18h", 0.1443, 0.8557, 0.1882], ["Na", "6c", 0, 0, 0.2661], ["Mn", "3a", 0, 0, 0], ["W", "18f", 0.2449, 0, 0], ["O", "18h", 0.0746, 0.9254, 0.0517], ["O", "18h", 0.0904, 0.9096, 0.33], ["O", "18h", 0.0884, 0.9116, 0.804], ["O", "18h", 0.1447, 0.8553, 0.945], ["O", "36i", 0.0226, 0.3895, 0.2656], ["H", "18h", 0.0985, 0.9015, 0.8556], ["H", "18h", 0.1261, 0.8739, 0.7774], ["H", "36i", 0.0442, 0.2077, 0.3575]], "relaxed_in": "r²SCAN+U (U = 1.7 eV on Mn and 3 eV on W)", "starting_structure": "a measured one from the Crystallography Open Database"}, "values": {"has_imaginary_modes": false, "highest_frequency_cm-1": 3666, "optical_frequencies_at_gamma_cm-1": [29, 51, 51, 70, 72, 72, 76, 76, 81, 84, 84, 86, 90, 94, 94, 95, 97, 97, 105, 105, 109, 109, 115, 115, 117, 117, 121, 121, 123, 125, 125, 132, 132, 133, 138, 138, 141, 143, 143, 146, 147, 147, 153, 156, 156, 159, 160, 160, 160, 163, 169, 169, 177, 177, 177, 177, 183, 183, 184, 185, 185, 188, 189, 196, 200, 200, 210, 210, 212, 214, 217, 217, 219, 222, 223, 223, 230, 231, 233, 233, 242, 242, 247, 247, 248, 256, 256, 256, 273, 280, 280, 282, 282, 290, 304, 304, 324, 324, 327, 331, 331, 336, 348, 354, 354, 356, 361, 361, 370, 370, 377, 384, 384, 418, 440, 464, 464, 477, 477, 484, 487, 487, 506, 519, 519, 535, 535, 536, 536, 545, 545, 546, 547, 550, 560, 584, 584, 589, 600, 600, 602, 604, 611, 611, 615, 620, 620, 629, 632, 638, 640, 640, 651, 651, 656, 657, 657, 662, 665, 665, 667, 667, 683, 689, 689, 703, 703, 712, 762, 780, 780, 793, 793, 804, 835, 859, 859, 861, 872, 872, 901, 906, 906, 910, 910, 935, 1604, 1604, 1606, 1657, 1657, 1659, 1680, 1680, 1681, 1681, 1687, 1690, 3425, 3425, 3431, 3434, 3434, 3437, 3513, 3513, 3522, 3522, 3523, 3536, 3558, 3559, 3559, 3568, 3575, 3575, 3634, 3634, 3639, 3642, 3646, 3646], "highest_longitudinal_frequency_at_gamma_cm-1": 3666, "frequencies_at_zone_boundary_cm-1": {"q = (1/2, 0, 1/2)": [21, 26, 33, 45, 48, 55, 67, 70, 72, 73, 78, 81, 82, 86, 90, 91, 92, 97, 98, 98, 98, 98, 101, 103, 112, 113, 115, 115, 117, 119, 123, 124, 125, 126, 132, 132, 132, 135, 136, 142, 142, 143, 145, 148, 149, 149, 154, 157, 157, 159, 160, 167, 168, 168, 170, 171, 177, 178, 179, 181, 181, 183, 187, 190, 190, 193, 194, 200, 201, 205, 206, 210, 214, 218, 219, 220, 222, 225, 230, 231, 232, 235, 238, 238, 242, 245, 246, 250, 252, 257, 266, 275, 278, 279, 284, 285, 288, 302, 306, 319, 325, 328, 331, 331, 336, 350, 351, 357, 359, 363, 368, 370, 371, 374, 384, 385, 423, 443, 465, 466, 477, 485, 485, 486, 501, 502, 512, 519, 533, 534, 534, 536, 541, 547, 557, 559, 559, 563, 574, 579, 585, 598, 604, 609, 611, 614, 615, 618, 626, 627, 628, 633, 639, 642, 644, 653, 654, 657, 658, 658, 658, 663, 666, 670, 673, 674, 680, 688, 705, 712, 716, 767, 772, 785, 793, 794, 806, 840, 847, 861, 863, 878, 881, 903, 904, 906, 911, 927, 933, 1604, 1605, 1606, 1657, 1658, 1658, 1680, 1680, 1681, 1681, 1688, 1689, 3425, 3425, 3430, 3433, 3437, 3443, 3513, 3515, 3519, 3523, 3530, 3535, 3558, 3559, 3559, 3570, 3573, 3593, 3634, 3635, 3636, 3645, 3645, 3653], "q = (0, 0, 3/2)": [33, 33, 35, 52, 52, 58, 62, 62, 65, 76, 78, 78, 79, 79, 93, 93, 94, 97, 97, 97, 98, 101, 104, 104, 112, 114, 114, 117, 118, 118, 122, 126, 126, 127, 133, 133, 136, 137, 137, 141, 141, 141, 148, 150, 150, 154, 157, 157, 157, 158, 158, 162, 166, 169, 169, 172, 172, 177, 177, 178, 182, 182, 182, 182, 183, 187, 195, 208, 208, 209, 211, 211, 215, 215, 217, 219, 225, 227, 227, 228, 236, 236, 237, 244, 244, 249, 252, 252, 252, 252, 252, 278, 280, 280, 281, 281, 290, 305, 305, 327, 327, 330, 330, 334, 338, 347, 352, 352, 357, 361, 361, 367, 367, 376, 377, 377, 448, 455, 460, 460, 475, 484, 484, 484, 499, 499, 518, 518, 533, 533, 533, 533, 541, 541, 546, 549, 556, 572, 590, 593, 593, 600, 600, 604, 604, 611, 614, 622, 627, 627, 631, 638, 641, 643, 643, 651, 653, 653, 654, 654, 663, 663, 666, 666, 670, 679, 679, 682, 692, 718, 718, 770, 776, 776, 791, 802, 802, 846, 846, 848, 863, 863, 898, 901, 912, 912, 914, 914, 931, 1604, 1604, 1608, 1657, 1657, 1659, 1680, 1680, 1682, 1682, 1689, 1689, 3426, 3426, 3429, 3429, 3432, 3450, 3513, 3513, 3522, 3522, 3525, 3543, 3558, 3559, 3559, 3567, 3578, 3578, 3635, 3635, 3638, 3640, 3640, 3662], "q = (0, 1/2, 1)": [34, 35, 35, 45, 53, 56, 65, 66, 69, 72, 75, 78, 83, 83, 90, 94, 94, 96, 99, 99, 101, 102, 104, 104, 110, 110, 111, 112, 117, 118, 120, 124, 126, 127, 129, 133, 134, 137, 138, 140, 142, 143, 143, 147, 151, 152, 155, 157, 159, 159, 160, 163, 165, 169, 169, 172, 174, 175, 180, 180, 182, 182, 185, 186, 188, 189, 199, 200, 204, 205, 206, 212, 217, 219, 220, 223, 223, 227, 228, 229, 232, 236, 239, 240, 241, 245, 248, 249, 250, 255, 265, 276, 278, 282, 283, 283, 288, 303, 305, 322, 323, 331, 332, 333, 336, 349, 351, 358, 359, 362, 364, 366, 370, 374, 376, 388, 431, 449, 458, 468, 481, 484, 487, 489, 493, 502, 515, 518, 533, 533, 534, 534, 539, 547, 556, 558, 559, 565, 573, 586, 592, 593, 603, 607, 610, 613, 620, 621, 625, 625, 629, 635, 635, 644, 650, 652, 655, 657, 657, 657, 661, 665, 665, 666, 669, 673, 676, 686, 698, 715, 720, 770, 776, 776, 788, 803, 804, 844, 847, 855, 856, 876, 889, 902, 904, 914, 916, 917, 933, 1604, 1606, 1607, 1657, 1658, 1658, 1679, 1681, 1681, 1682, 1688, 1689, 3426, 3427, 3428, 3429, 3436, 3446, 3513, 3515, 3517, 3522, 3533, 3534, 3558, 3559, 3559, 3569, 3575, 3586, 3635, 3635, 3637, 3640, 3646, 3658]}, "dispersion_cm-1": {"(ζ, 0, 0)": {"ζ = 0": [0, 0, 0, 29, 51, 51, 70, 72, 72, 76, 76, 81, 84, 86, 87, 90, 94, 95, 95, 97, 97, "…", 3634, 3634, 3639, 3642, 3646, 3650], "ζ = 3/4*": [25, 33, 36, 41, 54, 55, 64, 67, 68, 73, 77, 80, 81, 86, 88, "…", 3635, 3637, 3641, 3643, 3660], "ζ = 3/2": [34, 35, 35, 45, 53, 56, 65, 66, 69, 72, 75, 78, 83, 83, 90, "…", 3635, 3637, 3640, 3646, 3658]}, "(ζ, ζ, 0)": {"ζ = 0": [0, 0, 0, 29, 51, 51, 70, 72, 72, 76, 76, 81, 84, 86, 87, 90, 94, 95, 95, 97, 97, "…", 3634, 3634, 3639, 3642, 3646, 3650], "ζ = 1/3*": [29, 34, 37, 39, 52, 55, 65, 69, 70, 76, 76, 78, 81, 87, 89, "…", 3634, 3636, 3636, 3641, 3645, 3656], "ζ = 1/2": [34, 35, 35, 45, 53, 56, 65, 66, 69, 72, 75, 78, 83, 83, 90, "…", 3635, 3637, 3640, 3646, 3658]}, "(0, 0, ζ)": {"ζ = 0": [0, 0, 0, 29, 51, 51, 70, 72, 72, 76, 76, 81, 84, 84, 86, 94, 94, 95, 95, 97, 97, 105, 105, 109, "…", 3575, 3575, 3634, 3634, 3639, 3646, 3646, 3666], "ζ = 3/4*": [19, 19, 31, 42, 52, 52, 68, 68, 68, 75, 75, 80, 82, 82, 89, 90, 95, 95, 98, 98, 98, 102, 102, "…", 3577, 3577, 3634, 3634, 3639, 3643, 3643, 3664], "ζ = 3/2": [33, 33, 35, 52, 52, 58, 62, 62, 65, 76, 78, 78, 79, 79, 93, 93, 94, 97, 97, 97, 98, 101, "…", 3578, 3578, 3635, 3635, 3638, 3640, 3640, 3662]}}, "density_of_states": {"bin_width_cm-1": 200, "percent_of_modes": [30, 22, 12, 15, 6, 0, 0, 0, 5, 0, 0, 0, 0, 0, 0, 0, 0, 8, 3]}, "mean_frequency_cm-1": 777, "mean_frequency_by_element_cm-1": {"K": 120, "Na": 195, "Mn": 327, "W": 182, "O": 424, "H": 1686}, "debye_temperature_of_the_mean_frequency_K": 1491, "widest_gap_cm-1": 1735, "branch_groups": [{"branches": 97, "range_cm-1": [0, 291], "kinetic_energy_percent": {"O": 55, "K": 18, "W": 16}}, {"branches": 2, "range_cm-1": [302, 306], "kinetic_energy_percent": {"O": 44, "Mn": 41, "W": 13}}, {"branches": 6, "range_cm-1": [319, 338], "kinetic_energy_percent": {"O": 94}}, {"branches": 11, "range_cm-1": [347, 406], "kinetic_energy_percent": {"O": 91}}, {"branches": 4, "range_cm-1": [418, 468], "kinetic_energy_percent": {"O": 83, "H": 11}}, {"branches": 8, "range_cm-1": [475, 520], "kinetic_energy_percent": {"O": 51, "H": 41}}, {"branches": 43, "range_cm-1": [533, 720], "kinetic_energy_percent": {"H": 60, "O": 37}}, {"branches": 6, "range_cm-1": [762, 807], "kinetic_energy_percent": {"H": 74, "O": 25}}, {"branches": 12, "range_cm-1": [835, 935], "kinetic_energy_percent": {"O": 91}}, {"branches": 3, "range_cm-1": [1604, 1608], "kinetic_energy_percent": {"H": 93}}, {"branches": 3, "range_cm-1": [1657, 1659], "kinetic_energy_percent": {"H": 93}}, {"branches": 6, "range_cm-1": [1679, 1690], "kinetic_energy_percent": {"H": 94}}, {"branches": 6, "range_cm-1": [3425, 3450], "kinetic_energy_percent": {"H": 94}}, {"branches": 6, "range_cm-1": [3513, 3543], "kinetic_energy_percent": {"H": 96}}, {"branches": 3, "range_cm-1": [3558, 3559], "kinetic_energy_percent": {"H": 92}}, {"branches": 3, "range_cm-1": [3567, 3606], "kinetic_energy_percent": {"H": 92}}, {"branches": 6, "range_cm-1": [3634, 3666], "kinetic_energy_percent": {"H": 94}}], "zero_point_energy_meV_per_atom": 144.5, "vibrational_free_energy_meV_per_atom": {"50 K": 144, "100 K": 142, "200 K": 133, "298 K": 118, "600 K": 41, "1000 K": -109}, "vibrational_entropy_J_per_K_mol_atoms": {"50 K": 1.7, "100 K": 5.4, "200 K": 12.3, "298 K": 17.9, "600 K": 30.4, "1000 K": 40.9}, "isochoric_heat_capacity_J_per_K_mol_atoms": {"50 K": 3.2, "100 K": 7.5, "200 K": 12.6, "298 K": 15.7, "600 K": 19.6, "1000 K": 21.5}, "isochoric_specific_heat_at_298_K_J_per_g_K": 0.577, "mean_on_site_force_constant_N_per_m": {"K": 38, "Na": 62, "Mn": 430, "W": 790, "O": 356, "H": 271}, "rms_displacement_along_one_axis_at_298_K_Å": {"K": 0.143, "Na": 0.142, "Mn": 0.09, "W": 0.102, "O": 0.132, "H": 0.191}, "rms_displacement_along_one_axis_at_0_K_Å": {"K": 0.064, "Na": 0.069, "Mn": 0.038, "W": 0.033, "O": 0.067, "H": 0.144}, "rms_displacement_by_axis_at_298_K_Å": {"K": {"c": 0.134, "perpendicular to c": 0.147}, "Na": {"c": 0.157, "perpendicular to c": 0.134}, "Mn": {"c": 0.094, "perpendicular to c": 0.089}, "W": {"c": 0.106, "perpendicular to c": 0.1}, "O": {"c": 0.127, "perpendicular to c": 0.134}, "H": {"c": 0.18, "perpendicular to c": 0.196}}}, "ground_state": {"method": "r²SCAN+U", "program": "dft", "energy_above_hull_meV_per_atom": 0, "magnetic_order": "ferromagnetic", "kind_of_order_is_decided_in_this_method": false}, "notes_on_the_results": {"notes": ["The zone's boundary is listed only where a wave doubles the cell. The softest mode there has 58% of its kinetic energy on W and 28% on O, and moves the atoms mostly perpendicular to c.", "The forces are those of its calculated ferromagnetic order at 0 K.", "The remaining notes are on the crystal's structure and ground state.", "The magnetic order is undecided, since the lowest states are too close to rank with confidence. The spins lie 9.7 Å or more apart and hardly couple, so they would be paramagnetic at all but the lowest temperatures."]}, "run_times": {"this_property": ["r²SCAN+U single point, 197 runs (spin-polarised): from 24 s (75 atoms, 16 k-points) to 5.8 min (150 atoms, 8 k-points) on 16 vCPUs, summing to 7.1 h.", "PBEsol+U single point, 2 runs (75 atoms, spin-polarised): 29 s (3×3×3 k-mesh) and 83 s (50 k-points) on 4 vCPUs (Intel Xeon 6975P-C).", "PBEsol+U relaxation (75 atoms, 3×3×3 k-mesh, spin-polarised, 8 steps): 7 s on one H100 GPU.", "PBEsol+U single point with band energies (75 atoms, 50 k-points, bands at 25 k-points, spin-polarised): 5 s on one H100 GPU.", "PBEsol+U single point with band energies (75 atoms, 50 k-points, bands at 8 k-points, spin-polarised): 47 s on 4 vCPUs (AMD EPYC 9R45).", "PBEsol+U DFPT permittivity and Born charges with their ground state (75 atoms, 3×3×3 k-mesh, further k-points of its own for the field's response, spin-polarised): 3.4 min on 16 vCPUs (Intel Xeon).", "phonopy, phonon spectrum and thermal properties from given force constants (75 atoms): 47 s on 4 vCPUs (Intel Xeon).", "phonopy, phonon density of states from given force constants (75 atoms): 6 s on 4 vCPUs (Intel Xeon).", "phonopy, phonon dispersion from given force constants (75 atoms): 8 s on 4 vCPUs (Intel Xeon).", "Together these used 116 vCPU-hours and 12 s of an H100."]}}